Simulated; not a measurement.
{"material": "ScNi₂Ga on α-Ga₂O₃(0001)", "family": "contacts to zinc oxide and gallium oxide", "design": {"semiconductor": "alpha-Ga2O3", "face": "(0001)", "contact": "ScNi2Ga"}, "name": "ScNi₂Ga on α-Ga₂O₃(0001)", "semiconductor": "alpha-Ga2O3", "semiconductor_face": "(0001)", "contact": "ScNi2Ga", "contact_structure": "relaxed from COD 1523490", "contact_space_group": "Fm-3m", "spin": "none, so any magnetic order is left out", "terminating_element": null, "segregated_element": null, "method": "Periodic cells of alternating semiconductor and contact, each with two interfaces and its own orientation of the contact, which takes the strain. The learned potential PET-MAD chose each cell's endings and arrangement. Our DFT code then relaxed all but the semiconductor's middle in r²SCAN (PAW, 480 eV). A barrier joins r²SCAN's Fermi level to the bulk's HSE06 band edges through the electrostatic potential in that middle, with spin–orbit coupling in the valence edge. It and the interface energy are means of the cell's two interfaces. The interface energy is against the bulk semiconductor and the strained contact, whose strain energy is the learned potential's, at the chemical potentials given, which are in the middle of any range that is left free, and against the pure element for any added atoms. That with no reservoir has each cell at the potentials that favour it least, of those that the two crystals allow. A relaxation has settled once its forces are under 0.12 eV/Å and the next step promises under 0.03 eV, or once they are under 0.35 eV/Å and two steps have gained under 0.03 eV.", "check_against_measurements": {"summary": "This method failed its comparison with measurements on such contacts. Against published electron barriers of 28 contacts on ZnO and β-Ga₂O₃, it was 0.57 eV off (root mean square), and 0.28 eV too low on average. The difference between two contacts was 0.75 eV off, which is worse than the 0.25 eV of predicting none, as it makes barriers vary with the metal far more than measured ones do. Compounds and interface energies are unchecked. That comparison came before the search was made to favour stoichiometric faces, and a rerun of most of its cases was still worse than predicting none. The calculated gaps of ZnO and β-Ga₂O₃ are only 2.50 and 4.19 eV, against a measured 3.35 (as quoted in Allen's thesis, University of Canterbury, 2008) and 4.88 (as quoted by Mock et al., Physical Review B 96, 245205, 2017), so hole barriers are probably too low. So these values are this method's, and aren't known to be a real contact's.", "properties": {}}, "notes": ["every interface is clean and at 0 K; the search lets the outer 3 to 4 Å of each crystal mix, which for a reactive metal can take up most or all of the contact, as that may be only 11 Å thick", "the search is short and can miss the lowest arrangement, and the barriers have no image lowering or band bending", "the k-mesh is shifted to leave out the zone's centre, so states at a band's very edge aren't sampled; a negative barrier means that the Fermi level lies in the band, and its size is rough", "VASP supplied the band edges' small steps from the k-mesh to the true extrema, and the spin–orbit shift", "in choosing the cells, any more or less O than a stoichiometric face has was priced at whichever end of the semiconductor's range of chemical potentials favours it least"], "caution": "Some of these results are doubtful; see the notes after them.", "electron_barrier_eV": 0.52, "hole_barrier_eV": 4.1, "hse06_band_gap_eV": 4.62, "interface_energy_J_per_m2": -1.68, "interface_energy_with_no_reservoir_J_per_m2": -0.08, "values_are": "means over the cells", "cells_without_a_result": 0, "barrier_standard_error_eV": 0.27, "barrier_standard_error_is": "from the 0.27 eV by which such a contact's cells usually scatter", "chemical_potentials_against_the_elements_eV": {"Ga": -0.76, "O": -2.94, "Sc": -0.76, "Ni": -0.38}, "cells": [{"contact_face": "(111)", "contact_strains_percent": [2.0, 2.0], "area_angstrom2": 64.5, "formula": "Ga77Ni32O99Sc22", "electron_barrier_eV": 0.52, "hole_barrier_eV": 4.1, "interface_energy_J_per_m2": -1.68, "k_mesh": [4, 4, 1], "largest_force_eV_per_angstrom": 0.051, "relaxation_settled": true, "thickest_mixed_layer_angstrom": 1.8, "contact_atoms": 70, "contact_atoms_over_3.6_angstrom_from_the_semiconductors": 43, "structure_from_the_learned_potential": {"lattice_angstrom": [[0.0, 8.633, 0.0], [-7.476, -4.317, 0.0], [-3.694, -2.92, 40.391]], "species": ["Ni", "Ga", "Ga", "Ga", "Ga", "Ni", "Ni", "Ni", "Ni", "Ni", "Ni", "Ni", "Sc", "Sc", "Sc", "Sc", "Sc", "O", "O", "O", "O", "O", "O", "O", "O", "O", "Ga", "Ga", "Ga", "Ga", "Ga", "Ga", "O", "O", "O", "O", "O", "O", "O", "O", "O", "Ga", "Ga", "Ga", "Ga", "Ga", "Ga", "O", "O", "O", "O", "O", "O", "O", "O", "O", "Ga", "Ga", "Ga", "Ga", "Ga", "Ga", "O", "O", "O", "O", "O", "O", "O", "O", "O", "Ga", "Ga", "Ga", "Ga", "Ga", "Ga", "O", "O", "O", "O", "O", "O", "O", "O", "O", "Ga", "Ga", "Ga", "Ga", "Ga", "Ga", "O", "O", "O", "O", "O", "O", "O", "O", "O", "Ga", "Ga", "Ga", "Ga", "Ga", "Ga", "O", "O", "O", "O", "O", "O", "O", "O", "O", "Ga", "Ga", "Ga", "Ga", "Ga", "Ga", "O", "O", "O", "O", "O", "O", "O", "O", "O", "Ga", "Ga", "Ga", "Ga", "Ga", "Ga", "O", "O", "O", "O", "O", "O", "O", "O", "O", "Ga", "Ga", "Ga", "Ga", "Ga", "Ga", "O", "O", "O", "O", "O", "O", "O", "O", "O", "Ga", "Ga", "Ga", "Ga", "Ga", "Ga", "O", "O", "O", "O", "O", "O", "O", "O", "O", "Sc", "Sc", "Sc", "Sc", "Sc", "Ga", "Ni", "Ni", "Ni", "Ni", "Ni", "Ni", "Ga", "Ga", "Ga", "Ga", "Ni", "Ni", "Sc", "Sc", "Sc", "Sc", "Ni", "Ni", "Ni", "Ni", "Ga", "Ga", "Ga", "Ga", "Ni", "Ni", "Ni", "Ni", "Sc", "Sc", "Sc", "Sc", "Ni", "Ni", "Ni", "Ni", "Ga", "Ga", "Ga", "Ga", "Ni", "Ni", "Ni", "Ni", "Sc", "Sc", "Sc", "Sc"], "cartesian_positions_angstrom": [[-4.968, 2.877, -15.523], [-2.475, 7.188, -15.244], [-6.207, 0.743, -14.834], [-6.187, 5.019, -14.827], [-2.497, 2.857, -14.835], [-1.254, 5.046, -14.559], [-1.23, 0.673, -14.553], [-4.937, -1.428, -14.552], [-7.462, -1.446, -14.143], [-3.712, 0.716, -14.156], [-3.722, 5.042, -14.159], [-7.473, 2.858, -14.155], [-4.973, 2.878, -12.699], [-2.488, -1.434, -12.598], [-1.822, 4.152, -12.09], [-5.453, -0.486, -12.084], [-0.18, 0.658, -12.084], [-6.557, 3.074, -11.402], [-3.996, 4.181, -11.458], [-4.349, 1.393, -11.43], [-7.186, 0.035, -11.329], [-1.412, 2.39, -11.33], [-6.336, -2.42, -11.329], [-1.705, 5.948, -11.211], [-1.791, -0.136, -11.204], [-3.958, -1.483, -11.204], [-4.805, 5.63, -10.416], [-2.679, 1.359, -10.408], [-7.455, 1.643, -10.402], [-4.998, 2.873, -9.827], [-7.472, -1.438, -9.816], [-2.488, 7.199, -9.749], [-5.723, 4.447, -9.091], [-3.263, 2.746, -9.102], [-5.969, 1.446, -9.085], [-3.449, 5.736, -8.99], [-0.746, 7.093, -8.982], [-3.272, 0.126, -8.983], [-5.736, -1.523, -8.97], [-0.794, 4.426, -8.971], [-0.942, 1.418, -8.972], [-5.016, 0.017, -8.12], [-2.491, 4.278, -8.126], [-7.443, 4.34, -8.122], [-4.973, -2.835, -7.551], [-2.46, 1.407, -7.546], [-0.041, 5.744, -7.543], [-6.704, 3.0, -6.789], [-4.017, 4.308, -6.79], [-4.226, 1.327, -6.788], [-4.213, -1.293, -6.739], [-1.758, 5.629, -6.738], [-1.746, 2.99, -6.754], [-6.506, 0.016, -6.748], [-1.502, -0.022, -6.738], [-6.698, -3.007, -6.75], [-0.0, 2.877, -5.898], [-2.492, -1.439, -5.878], [-4.983, 2.878, -5.908], [-4.984, 0.002, -5.289], [-7.474, -4.32, -5.29], [-2.496, 4.316, -5.292], [-3.246, -0.122, -4.503], [-0.759, 1.569, -4.51], [-3.472, 2.872, -4.513], [-5.734, 4.189, -4.513], [-3.256, 5.883, -4.503], [-5.963, -1.442, -4.509], [-0.754, 4.189, -4.511], [-5.744, 1.572, -4.512], [-0.973, 7.188, -4.503], [-2.492, 1.439, -3.657], [-4.984, -2.878, -3.657], [0.0, 5.755, -3.657], [0.0, 2.878, -3.064], [-2.492, -1.439, -3.064], [-4.984, 2.878, -3.064], [-6.72, 0.128, -2.24], [-1.736, 2.75, -2.24], [-6.498, -2.878, -2.24], [-1.736, 0.128, -2.24], [-4.228, -1.567, -2.24], [-1.513, 5.755, -2.24], [-4.228, 4.445, -2.24], [-6.72, 2.75, -2.24], [-4.005, 1.439, -2.24], [-4.984, 0.0, -1.417], [-7.476, -4.316, -1.417], [-2.492, 4.316, -1.417], [-2.492, 1.439, -0.823], [-4.984, 5.755, -0.823], [-7.476, 1.439, -0.823], [-0.757, 1.311, 0.0], [-5.741, -1.311, 0.0], [-0.979, 4.316, 0.0], [-3.249, 5.627, 0.0], [-0.757, 7.322, 0.0], [-3.471, 0.0, 0.0], [-5.741, 1.311, 0.0], [-3.249, 3.006, 0.0], [-5.963, 4.316, 0.0], [0.0, 2.878, 0.823], [-2.492, -1.439, 0.823], [-4.984, 2.878, 0.823], [-4.984, 0.0, 1.417], [-7.476, -4.316, 1.417], [-2.492, 4.316, 1.417], [-4.228, 1.567, 2.24], [-6.72, -0.128, 2.24], [-4.005, -1.439, 2.24], [-6.72, -2.75, 2.24], [-1.736, -0.128, 2.24], [-6.498, 2.878, 2.24], [-1.736, 5.884, 2.24], [-4.228, 4.188, 2.24], [-1.513, 2.878, 2.24], [-2.492, 1.439, 3.064], [-4.984, -2.878, 3.064], [0.0, 5.755, 3.064], [0.0, 2.878, 3.657], [-2.492, -1.439, 3.657], [-4.984, 2.878, 3.657], [-5.747, -1.572, 4.498], [-3.242, 0.132, 4.514], [-5.958, 1.441, 4.508], [-0.763, 7.071, 4.514], [-5.736, 4.439, 4.511], [-0.983, 1.449, 4.516], [-3.251, 2.748, 4.522], [-0.754, 4.44, 4.511], [-3.466, 5.755, 4.509], [-4.984, -0.009, 5.278], [-7.478, -4.308, 5.296], [-2.487, 4.317, 5.304], [-2.495, 1.448, 5.904], [-4.98, -2.887, 5.89], [-0.002, 5.759, 5.886], [-4.23, -1.314, 6.715], [-6.713, -3.007, 6.739], [-6.506, 0.018, 6.75], [-6.731, 2.997, 6.754], [-1.723, 5.618, 6.755], [-3.994, 4.304, 6.768], [-1.522, 0.016, 6.791], [-4.226, 1.334, 6.794], [-1.731, 2.999, 6.811], [-2.506, 7.167, 7.522], [-5.011, 2.904, 7.564], [-7.435, -1.436, 7.569], [-5.009, 0.001, 8.099], [-7.436, 4.321, 8.126], [-2.502, 4.312, 8.152], [-5.934, -1.387, 8.971], [-5.736, 4.201, 8.978], [-3.292, -0.17, 8.959], [-0.685, 1.622, 9.003], [-3.238, 5.848, 9.003], [-0.956, 7.223, 9.013], [-5.752, 1.551, 9.057], [-0.792, 4.234, 9.073], [-3.444, 2.817, 9.119], [-2.411, 1.34, 9.568], [-5.004, -2.839, 9.814], [-0.012, 5.796, 9.862], [-2.4, -1.337, 10.368], [-4.948, 2.655, 10.443], [-0.222, 3.002, 10.48], [-1.825, 0.32, 11.109], [-6.45, -2.448, 11.274], [-4.559, 4.289, 11.294], [-3.935, -1.838, 11.312], [-6.688, 2.838, 11.329], [-1.468, 5.956, 11.365], [-6.825, 0.181, 11.348], [-1.858, 3.064, 11.511], [-4.327, 1.31, 11.681], [-2.888, 4.793, 12.171], [-5.142, -0.566, 12.186], [-6.328, 4.55, 12.321], [-2.522, 1.482, 12.553], [-7.437, 1.594, 12.738], [-7.384, -2.16, 14.08], [-1.035, -0.018, 14.35], [-4.899, -2.276, 14.358], [-4.91, 2.074, 14.364], [-1.178, 4.169, 14.449], [-3.645, 4.234, 14.688], [-3.616, -0.073, 14.785], [-2.387, 6.436, 14.919], [-6.125, -0.049, 15.176], [-6.106, 4.245, 15.252], [-2.432, 2.095, 15.361], [-7.401, 2.126, 15.245], [-7.424, -2.148, 16.43], [-4.907, 2.082, 16.777], [-1.25, 4.394, 16.867], [-4.768, -2.188, 16.792], [-1.252, -0.149, 16.808], [-2.42, 6.447, 17.967], [-6.199, 4.333, 17.762], [-2.369, 2.113, 17.861], [-6.184, -0.094, 17.805], [-3.67, 4.261, 18.657], [-7.395, 2.112, 18.637], [-3.671, -0.034, 18.688], [-7.42, -2.196, 18.776], [-4.911, 2.108, 19.329], [-1.189, 4.293, 19.503], [-4.893, -2.201, 19.393], [-1.19, -0.065, 19.419], [-6.144, -0.031, 20.356], [-2.444, 2.107, 20.388], [-6.15, 4.256, 20.284], [-2.431, 6.435, 20.412], [-3.679, 4.272, 21.279], [-7.409, 2.117, 21.265], [-3.668, -0.052, 21.381], [-7.403, -2.211, 21.266], [-4.921, 2.113, 22.031], [-1.173, 4.264, 22.126], [-4.927, -2.206, 22.047], [-1.17, -0.042, 22.056], [-6.18, -0.055, 22.877], [-2.418, 2.133, 22.901], [-6.161, 4.268, 22.745], [-2.405, 6.406, 22.927], [-7.403, -2.225, 23.855], [-3.675, -0.044, 23.934], [-7.382, 2.121, 23.85], [-3.696, 4.275, 23.856]]}, "structure_relaxed_in_r2scan": {"lattice_angstrom": [[0.0, 8.633, 0.0], [-7.476, -4.317, 0.0], [-3.72, -2.965, 40.273]], "species": ["Ni", "Ga", "Ga", "Ga", "Ga", "Ni", "Ni", "Ni", "Ni", "Ni", "Ni", "Ni", "Sc", "Sc", "Sc", "Sc", "Sc", "O", "O", "O", "O", "O", "O", "O", "O", "O", "Ga", "Ga", "Ga", "Ga", "Ga", "Ga", "O", "O", "O", "O", "O", "O", "O", "O", "O", "Ga", "Ga", "Ga", "Ga", "Ga", "Ga", "O", "O", "O", "O", "O", "O", "O", "O", "O", "Ga", "Ga", "Ga", "Ga", "Ga", "Ga", "O", "O", "O", "O", "O", "O", "O", "O", "O", "Ga", "Ga", "Ga", "Ga", "Ga", "Ga", "O", "O", "O", "O", "O", "O", "O", "O", "O", "Ga", "Ga", "Ga", "Ga", "Ga", "Ga", "O", "O", "O", "O", "O", "O", "O", "O", "O", "Ga", "Ga", "Ga", "Ga", "Ga", "Ga", "O", "O", "O", "O", "O", "O", "O", "O", "O", "Ga", "Ga", "Ga", "Ga", "Ga", "Ga", "O", "O", "O", "O", "O", "O", "O", "O", "O", "Ga", "Ga", "Ga", "Ga", "Ga", "Ga", "O", "O", "O", "O", "O", "O", "O", "O", "O", "Ga", "Ga", "Ga", "Ga", "Ga", "Ga", "O", "O", "O", "O", "O", "O", "O", "O", "O", "Ga", "Ga", "Ga", "Ga", "Ga", "Ga", "O", "O", "O", "O", "O", "O", "O", "O", "O", "Sc", "Sc", "Sc", "Sc", "Sc", "Ga", "Ni", "Ni", "Ni", "Ni", "Ni", "Ni", "Ga", "Ga", "Ga", "Ga", "Ni", "Ni", "Sc", "Sc", "Sc", "Sc", "Ni", "Ni", "Ni", "Ni", "Ga", "Ga", "Ga", "Ga", "Ni", "Ni", "Ni", "Ni", "Sc", "Sc", "Sc", "Sc", "Ni", "Ni", "Ni", "Ni", "Ga", "Ga", "Ga", "Ga", "Ni", "Ni", "Ni", "Ni", "Sc", "Sc", "Sc", "Sc"], "cartesian_positions_angstrom": [[-4.968, 2.902, -15.513], [-2.484, 7.191, -15.196], [-6.213, 0.756, -14.768], [-6.176, 5.015, -14.755], [-2.507, 2.836, -14.772], [-1.253, 5.062, -14.506], [-1.243, 0.666, -14.534], [-4.925, -1.437, -14.53], [-7.465, -1.435, -14.076], [-3.756, 0.742, -14.085], [-3.708, 5.017, -14.1], [-7.441, 2.876, -14.078], [-4.978, 2.882, -12.747], [-2.491, -1.441, -12.596], [-1.812, 4.151, -12.078], [-5.466, -0.504, -12.083], [-0.202, 0.674, -12.083], [-6.55, 3.079, -11.337], [-4.027, 4.13, -11.325], [-4.372, 1.416, -11.344], [-7.173, 0.024, -11.242], [-1.42, 2.406, -11.243], [-6.36, -2.433, -11.246], [-1.718, 5.939, -11.162], [-1.792, -0.143, -11.164], [-3.966, -1.484, -11.166], [-4.808, 5.622, -10.39], [-2.7, 1.35, -10.392], [-7.446, 1.662, -10.393], [-4.983, 2.881, -9.893], [-7.476, -1.439, -9.799], [-2.491, 7.192, -9.747], [-5.704, 4.44, -9.024], [-3.27, 2.719, -9.025], [-5.975, 1.474, -9.029], [-3.454, 5.743, -8.944], [-0.753, 7.087, -8.945], [-3.267, 0.118, -8.945], [-5.746, -1.513, -8.909], [-0.799, 4.411, -8.906], [-0.929, 1.418, -8.908], [-5.018, 0.038, -8.122], [-2.507, 4.268, -8.121], [-7.428, 4.328, -8.121], [-4.979, -2.832, -7.551], [-2.455, 1.411, -7.552], [-0.043, 5.738, -7.552], [-6.717, 2.999, -6.745], [-4.014, 4.318, -6.744], [-4.222, 1.316, -6.743], [-4.22, -1.297, -6.699], [-1.751, 5.627, -6.698], [-1.753, 2.987, -6.704], [-6.506, 0.025, -6.706], [-1.506, -0.013, -6.699], [-6.694, -3.012, -6.702], [-0.0, 2.878, -5.901], [-2.492, -1.439, -5.883], [-4.985, 2.877, -5.911], [-4.983, 0.002, -5.298], [-7.476, -4.319, -5.298], [-2.495, 4.317, -5.298], [-3.25, -0.125, -4.473], [-0.755, 1.567, -4.48], [-3.475, 2.876, -4.484], [-5.739, 4.186, -4.484], [-3.251, 5.882, -4.474], [-5.964, -1.438, -4.48], [-0.758, 4.187, -4.48], [-5.74, 1.571, -4.484], [-0.976, 7.192, -4.474], [-2.492, 1.439, -3.657], [-4.984, -2.878, -3.657], [0.0, 5.755, -3.657], [0.0, 2.878, -3.064], [-2.492, -1.439, -3.064], [-4.984, 2.878, -3.064], [-6.72, 0.128, -2.24], [-1.736, 2.75, -2.24], [-6.498, -2.878, -2.24], [-1.736, 0.128, -2.24], [-4.228, -1.567, -2.24], [-1.513, 5.755, -2.24], [-4.228, 4.445, -2.24], [-6.72, 2.75, -2.24], [-4.005, 1.439, -2.24], [-4.984, 0.0, -1.417], [-7.476, -4.316, -1.417], [-2.492, 4.316, -1.417], [-2.492, 1.439, -0.823], [-4.984, 5.755, -0.823], [-7.476, 1.439, -0.823], [-0.757, 1.311, 0.0], [-5.741, -1.311, 0.0], [-0.979, 4.316, 0.0], [-3.249, 5.627, 0.0], [-0.757, 7.322, 0.0], [-3.471, 0.0, 0.0], [-5.741, 1.311, 0.0], [-3.249, 3.006, 0.0], [-5.963, 4.316, 0.0], [0.0, 2.878, 0.823], [-2.492, -1.439, 0.823], [-4.984, 2.878, 0.823], [-4.984, 0.0, 1.417], [-7.476, -4.316, 1.417], [-2.492, 4.316, 1.417], [-4.228, 1.567, 2.24], [-6.72, -0.128, 2.24], [-4.005, -1.439, 2.24], [-6.72, -2.75, 2.24], [-1.736, -0.128, 2.24], [-6.498, 2.878, 2.24], [-1.736, 5.884, 2.24], [-4.228, 4.188, 2.24], [-1.513, 2.878, 2.24], [-2.492, 1.439, 3.064], [-4.984, -2.878, 3.064], [0.0, 5.755, 3.064], [0.0, 2.878, 3.657], [-2.492, -1.439, 3.657], [-4.984, 2.878, 3.657], [-5.741, -1.567, 4.472], [-3.247, 0.134, 4.482], [-5.962, 1.44, 4.474], [-0.758, 7.073, 4.48], [-5.739, 4.445, 4.479], [-0.984, 1.443, 4.485], [-3.248, 2.75, 4.488], [-0.758, 4.444, 4.477], [-3.47, 5.753, 4.477], [-4.985, -0.001, 5.291], [-7.477, -4.309, 5.304], [-2.489, 4.318, 5.306], [-2.496, 1.447, 5.909], [-4.982, -2.88, 5.895], [-0.002, 5.762, 5.888], [-4.215, -1.306, 6.685], [-6.724, -2.997, 6.697], [-6.501, 0.017, 6.708], [-6.728, 3.005, 6.714], [-1.728, 5.623, 6.713], [-4.001, 4.305, 6.718], [-1.519, 0.004, 6.739], [-4.241, 1.33, 6.739], [-1.729, 3.011, 6.752], [-2.502, 7.169, 7.532], [-5.012, 2.91, 7.559], [-7.436, -1.427, 7.556], [-4.983, 0.011, 8.106], [-7.465, 4.332, 8.133], [-2.506, 4.302, 8.14], [-5.928, -1.396, 8.909], [-5.755, 4.21, 8.923], [-3.261, -0.125, 8.941], [-0.733, 1.617, 8.944], [-3.247, 5.851, 8.938], [-0.959, 7.199, 8.969], [-5.768, 1.553, 9.0], [-0.778, 4.226, 9.002], [-3.484, 2.818, 9.007], [-2.43, 1.407, 9.712], [-5.003, -2.852, 9.802], [-0.015, 5.778, 9.86], [-2.394, -1.344, 10.348], [-4.96, 2.642, 10.403], [-0.185, 2.976, 10.418], [-1.754, 0.244, 11.116], [-6.447, -2.525, 11.161], [-4.551, 4.271, 11.226], [-3.954, -1.83, 11.233], [-6.678, 2.773, 11.302], [-1.483, 5.885, 11.29], [-6.808, 0.145, 11.289], [-1.916, 2.924, 11.257], [-4.225, 1.267, 11.502], [-2.876, 4.702, 12.144], [-5.106, -0.553, 12.169], [-6.355, 4.517, 12.291], [-2.466, 1.421, 12.566], [-7.479, 1.537, 12.748], [-7.367, -2.132, 13.99], [-0.995, -0.015, 14.325], [-4.889, -2.288, 14.294], [-4.903, 2.042, 14.283], [-1.171, 4.161, 14.37], [-3.635, 4.209, 14.621], [-3.593, -0.054, 14.742], [-2.367, 6.443, 14.854], [-6.125, -0.069, 15.117], [-6.103, 4.289, 15.189], [-2.384, 2.107, 15.319], [-7.358, 2.152, 15.212], [-7.451, -2.178, 16.352], [-4.901, 2.094, 16.699], [-1.246, 4.436, 16.822], [-4.725, -2.191, 16.727], [-1.269, -0.178, 16.766], [-2.421, 6.467, 17.988], [-6.189, 4.35, 17.684], [-2.368, 2.136, 17.806], [-6.152, -0.084, 17.752], [-3.671, 4.258, 18.611], [-7.388, 2.11, 18.57], [-3.683, -0.038, 18.652], [-7.418, -2.191, 18.696], [-4.922, 2.098, 19.267], [-1.204, 4.317, 19.489], [-4.884, -2.209, 19.368], [-1.193, -0.075, 19.398], [-6.143, -0.045, 20.302], [-2.452, 2.098, 20.327], [-6.148, 4.255, 20.203], [-2.444, 6.445, 20.416], [-3.674, 4.284, 21.212], [-7.394, 2.124, 21.165], [-3.673, -0.038, 21.333], [-7.4, -2.222, 21.184], [-4.926, 2.088, 21.948], [-1.188, 4.235, 22.09], [-4.932, -2.224, 22.014], [-1.192, -0.064, 22.004], [-6.221, -0.16, 22.831], [-2.456, 2.059, 22.842], [-6.205, 4.203, 22.666], [-2.445, 6.305, 22.926], [-7.445, -2.286, 23.802], [-3.705, -0.085, 23.892], [-7.385, 2.066, 23.777], [-3.742, 4.206, 23.806]]}}], "notes_on_the_results": {"notes": ["in its cell the two crystals have mixed, so the interface isn't abrupt: the barrier there is that of the mixed layer found, and not of the contact's own crystal and face, and the interface energy includes the heat of that reaction, as far as this thin cell and short search let it go", "the search could add or remove atoms at the chemical potentials given, as if from a reservoir, and the interface energy includes what that gained; had the two crystals been their only source, with pure elements left over, the same cells would give −0.08 J/m², or less if those elements reacted in turn"]}, "run_times": ["structure search with the learned potential PET-MAD (230 atoms): 1,281 s on 16 vCPUs (AMD EPYC).", "r²SCAN relaxation in our DFT code (230 atoms): 907 s on 16 vCPUs (AMD EPYC).", "r²SCAN single point in our DFT code (230 atoms): 1,271 s on 60 vCPUs (Intel Xeon)."]}